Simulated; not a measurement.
{"formula": "Ti6O", "space_group": "P-31c", "property": "dilute substitutional solute", "of": {"solute": "N", "on_the_site_of": "O"}, "method": {"name": "r²SCAN supercell, relaxed in a fixed cell and corrected for its strain", "program": "dft", "known_error": "In pure non-magnetic metals, plain r²SCAN missed 22 measured heats of solution by 0.13 eV on average and up to 0.5, 32 changes of volume by 0.6 Å³ and up to 3.8, with transition metals' the worst, and 18 bindings with a vacancy by 0.07 eV and up to 0.2, and all three heats at saturation were 0.3 to 0.7 eV too high; no compound was checked."}, "notes": ["One atom of N took the place of one of O in a supercell of 56 atoms that repeats every 9.4 Å, and the atoms were relaxed in the fixed cell.", "No site between the atoms was calculated. Each relaxation kept its starting symmetry, so a lower form with less would have been missed. Zero-point motion and the entropy of vibrations are left out."], "values": {"replaces": "O", "heat_of_solution_from_its_element_eV": -4.34, "chemical_potential_of_the_replaced_atom_for_that_heat_from_its_element_eV": -6.21, "heat_of_solution_at_saturation_eV": 0.03, "change_of_volume_Å3_per_solute_atom": 1.0}, "structure": {"cell": {"a": 5.103, "c": 9.444}, "sites": [["Ti", "12i", -0.005, 0.3316, 0.619], ["O", "2c", "1/3", "2/3", 0.25]], "relaxed_in": "r²SCAN", "starting_structure": "a measured one from the Crystallography Open Database"}, "ground_state": {"method": "r²SCAN", "program": "dft", "energy_above_hull_meV_per_atom": 0, "magnetic_order": "none"}, "notes_on_the_results": {"notes": ["Its heat of solution on O is −4.34 eV, counted from N₂ molecules, so dissolving it gives off heat. That is for the growth of the host that favours the solute most, with a chemical potential, counted from the element at 0 K, of −6.21 eV for O, in equilibrium with elemental Ti. At saturation the heat on O is 0.03 eV, with chemical potentials, counted from the elements at 0 K, of −4.37 eV for N and −6.21 eV for O, in equilibrium with elemental Ti and solid Ti₂N from the Materials Project. With little or no cost even then, it may dissolve far beyond the dilute limit, or form a compound that isn't listed. The other elements' sites weren't calculated, and may be cheaper.", "Relaxing moves the nearest atoms: 6 Ti by 0.02 Å inwards on average. By the cell's stress and the host's bulk modulus, each atom of N would swell the crystal by 1.0 Å³, or 6% of a mean atom's volume. No moment was put on the solute."]}, "run_times": {"this_property": ["Choice of a supercell: 2 s on 16 vCPUs (AMD EPYC).", "r²SCAN single point (14 atoms, 864 k-points): 42 s on 4 vCPUs (Intel Xeon 6975P-C).", "r²SCAN single point, 4 runs: from 12 s (14 atoms, 864 k-points) to 2.1 min (56 atoms, 6×6×6 k-mesh) on 16 vCPUs (AMD EPYC), summing to 3.9 min.", "r²SCAN relaxation in a fixed cell, 2 runs (56 atoms, 3×3×3 k-mesh): 37 s (3 steps) and 76 s (4 steps) on 16 vCPUs (AMD EPYC).", "Together these used 95 vCPU-minutes.", "Its runs, timed or not, include those on the perfect crystal, but not any shared ones behind its elements' energies and its competing phases."]}}